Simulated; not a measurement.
{"title": "Ligand's removal by adsorbed hydrogen, on bare Ru(0001): first MeOH dissociates at a bond to H; and in this step the two parts join again and leave", "sort": "ligand's removal by adsorbed hydrogen", "process": "Steps of this sort occur in the reducing step of a metal's deposition. These molecules and this surface are one of many combinations that were calculated for comparison, and need not be a working process.", "equation": "OMe* + H* → MeOH", "notation": "A star marks what is bound to the surface.", "surface": "bare Ru(0001), carrying the product of MeOH → OMe* + H*", "molecules": ["MeOH, methanol"], "series": [{"series": "on several surfaces: first MeOH dissociates at a bond to H; and in this step the two parts join again and leave", "what_changes": "the surface", "here": "bare Ru(0001)"}, {"series": "on bare Ru(0001): first HL dissociates at a bond to H; and in this step the two parts join again and leave", "what_changes": "the ligand L", "here": "OMe"}], "method": {"slab": "The slab was cut from the bulk crystal, with 4 atomic layers. The lowest 2 are held at the bulk's places. The cell has r²SCAN+rVV10's own lattice constants. For this record DFT relaxed all but the 32 held atoms of the slab's 70 (Ru₆₄CH₄O), in a periodic cell of 10.79 by 10.79 Å at 120° (1.01 nm²) that is 22.5 Å high.", "dft": "Plane-wave PAW DFT in our DFT code, with a cutoff of 540 eV (around which the plane waves fade out), a 3×3 mesh of k-points shifted from Γ by 0.5 and 0.5 of a step, Gaussian smearing of 0.2 eV and a dipole correction. Each gas is one molecule in a box, at the same cutoff. Structures were converged on r²SCAN+rVV10's own forces, to 0.03 eV/Å unless a doubt says otherwise, by our optimiser, in which a learned potential only chooses the next point. Each energy is then a single point with a search for lower electronic states, magnetic ones included. The values in rev-vdW-DF2 and RPBE are such single points on r²SCAN+rVV10's structures, and not those methods' own minima or saddles. RPBE has no dispersion term, so can put a state that dispersion binds, as it does a large adsorbed molecule, far too high.", "search": "Paths were searched with the potential PET-MAD (PET-MAD-S 1.6, learned from r²SCAN without spin), with D3(BJ) added. From 1 choice of reacting atoms it relaxed 193 poses with the bonds half made, tried to climb from 5 of them to saddles, and drove the bonds from 20 other starts, and found 20 paths, repeats included. A second learned potential made 122 further searches for saddles. 7 of the lowest paths were then tried in DFT. The record gives one that runs downhill from the gas if there is one, and otherwise the lowest, preferring those without side reactions. Each saddle has a negative curvature in DFT, and was followed down on both sides. A lower path, or another reaction altogether, may exist.", "zero_point_terms": "They are harmonic, from the vibrations of 11 atoms at and around the reacting bonds, with all the others held. Each is for r²SCAN+rVV10's own states, and needn't suit a method whose value is between others.", "warnings": "The optimiser's points go through the program's interface for dynamics, which can warn of a trajectory's energy whenever the search jumps to an unrelated structure. A real change of electronic state at a given structure shows against its single point, and is then listed as a doubt."}, "known_errors": ["Too few measurements were found to check this sort of step. Against the barrier to H₂'s desorption from Cu(111), derived from experiments, r²SCAN+rVV10 was 0.10 eV too high (11% of its size). On the same structures the error was 0.01 eV (1%) in rev-vdW-DF2, 0.01 eV (1%) in RPBE.", "In 97 random steps of this kind, searched with one potential, a second search with twice the tries found a path more than 0.1 eV lower, or one with no barrier, in 16, where barriers averaged 0.9 eV. Three slower ones hadn't ended, and neither search can find a mechanism that wasn't among its routes.", "On our structures, mostly of non-metals, VASP's single points repeated 133 of r²SCAN+rVV10's barriers to 0.008 eV on average (1% of their mean size), and 159 reaction energies to 0.012 eV (1%). A finer k-mesh moved such values by under 0.01 eV on average (under 1%), and by 0.17 eV at most.", "Energies are electronic ones, extrapolated to no smearing, with no zero-point, thermal or entropy terms and no spin–orbit coupling. They hold for this slab and coverage, and the slab's size wasn't varied for this case."], "reacting_bonds": {"site_and_mechanism": "from neighbouring sites", "bonds_to_form": ["H70–O66"], "bonds_free_to_break_or_stay": ["H70–Ru55", "H70–Ru56", "H70–Ru60", "O66–Ru50", "O66–Ru54", "O66–Ru55"]}, "outcome": "One saddle was found on the path. The path's largest rise is from the surface before the step to the products apart.", "values": [{"quantity": "barrier", "definition": "The energy of the saddle less that of the surface before the step. The path itself starts 0.08 eV above the latter, and no barrier between those two was calculated.", "eV": {"r²SCAN+rVV10": 1.56, "rev-vdW-DF2": 1.42, "RPBE": 1.3}, "agreement": "The slab's 2 methods with dispersion span 0.14 eV, or 9% of r²SCAN+rVV10's value.", "zero_point_term_to_add_eV": {"r²SCAN+rVV10": -0.11}}, {"quantity": "reverse barrier", "definition": "The energy of the saddle less that of the path's end.", "eV": {"r²SCAN+rVV10": 0.81, "rev-vdW-DF2": 0.75, "RPBE": 0.85}, "agreement": "The slab's 2 methods with dispersion span 0.06 eV, or 7% of r²SCAN+rVV10's value.", "zero_point_term_to_add_eV": {"r²SCAN+rVV10": -0.25}}, {"quantity": "largest rise", "definition": "Each method's own largest rise from one state to a later one, between the reactants and the products, among the states that it calculated. In r²SCAN+rVV10 it's from the surface before the step to the products apart.", "eV": {"r²SCAN+rVV10": 1.65, "rev-vdW-DF2": 1.42, "RPBE": 1.3}, "agreement": "The slab's 2 methods with dispersion span 0.23 eV, or 14% of r²SCAN+rVV10's value.", "zero_point_term_to_add_eV": {"r²SCAN+rVV10": 0.08}}, {"quantity": "reaction energy", "definition": "The energy of the products apart less that of the surface before the step. It's negative where the step releases energy. The surface after was relaxed from this path's end, and may not be in its lowest form.", "eV": {"r²SCAN+rVV10": 1.65, "rev-vdW-DF2": 1.42, "RPBE": 0.54}, "agreement": "The slab's 2 methods with dispersion agree on the sign, and span 0.23 eV, or 14% of r²SCAN+rVV10's value. RPBE, without dispersion, has the same sign as r²SCAN+rVV10.", "zero_point_term_to_add_eV": {"r²SCAN+rVV10": 0.08}}, {"quantity": "reaction energy before anything leaves", "definition": "The energy of the path's end less that of the surface before the step.", "eV": {"r²SCAN+rVV10": 0.74, "rev-vdW-DF2": 0.67, "RPBE": 0.45}, "agreement": "The slab's 2 methods with dispersion agree on the sign, and span 0.07 eV, or 9% of r²SCAN+rVV10's value. RPBE, without dispersion, has the same sign as r²SCAN+rVV10.", "zero_point_term_to_add_eV": {"r²SCAN+rVV10": 0.14}}, {"quantity": "desorption energy of what leaves", "definition": "The energy of the products apart less that of the path's end. It includes the surface's relaxation afterwards, and no barrier to it was searched for.", "eV": {"r²SCAN+rVV10": 0.91, "rev-vdW-DF2": 0.74, "RPBE": 0.09}, "agreement": "The slab's 2 methods with dispersion agree on the sign, and span 0.17 eV, or 19% of r²SCAN+rVV10's value. RPBE, without dispersion, has the same sign as r²SCAN+rVV10.", "zero_point_term_to_add_eV": {"r²SCAN+rVV10": -0.05}}], "rate_constants": {"about": "log₁₀ of rates in s⁻¹ over one saddle at one site, by harmonic transition-state theory. Each takes its method's energies, and r²SCAN+rVV10's quantum vibrations of the atoms that the zero-point terms cover, with those under 50 cm⁻¹ raised to that. The spread is that of the methods with dispersion. It isn't the whole error, since tunnelling, other paths, anharmonic motion and the other atoms' entropy are left out. None is given where a barrier is too low for the theory, or from a molecule that the method binds by under 3kT. They haven't been checked against measurements, and aren't rates of growth or etching.", "tables": [{"of": "From the surface before the step over the saddle.", "rates": [{"celsius": 100, "log10_per_second": {"r²SCAN+rVV10": -6.4, "rev-vdW-DF2": -4.6, "RPBE": -2.9}, "spread_in_decades": 1.8}, {"celsius": 200, "log10_per_second": {"r²SCAN+rVV10": -2.2, "rev-vdW-DF2": -0.7, "RPBE": 0.6}, "spread_in_decades": 1.5}, {"celsius": 300, "log10_per_second": {"r²SCAN+rVV10": 0.6, "rev-vdW-DF2": 1.8, "RPBE": 2.9}, "spread_in_decades": 1.2}, {"celsius": 400, "log10_per_second": {"r²SCAN+rVV10": 2.6, "rev-vdW-DF2": 3.6, "RPBE": 4.5}, "spread_in_decades": 1.0}]}, {"of": "Backwards from the path's end over the saddle. The molecule can desorb instead, so this doesn't rank gases by how readily they react.", "rates": [{"celsius": 100, "log10_per_second": {"r²SCAN+rVV10": 4.9, "rev-vdW-DF2": 5.8, "RPBE": null}, "spread_in_decades": 0.9}, {"celsius": 200, "log10_per_second": {"r²SCAN+rVV10": 6.5, "rev-vdW-DF2": 7.2, "RPBE": null}, "spread_in_decades": 0.7}, {"celsius": 300, "log10_per_second": {"r²SCAN+rVV10": 7.6, "rev-vdW-DF2": 8.2, "RPBE": null}, "spread_in_decades": 0.6}, {"celsius": 400, "log10_per_second": {"r²SCAN+rVV10": 8.4, "rev-vdW-DF2": 8.9, "RPBE": null}, "spread_in_decades": 0.5}]}]}, "notes": ["A separate search over sites and conformers found no product of this equation alone that lies more than 0.05 eV below this path's."], "states": {"about": "All of these are r²SCAN+rVV10's, unless a key names another method. An atom's number is its place in the cell, and a bonded neighbour is any atom within about 1.3 times the sum of the covalent radii, which at a saddle can be a mere contact. Energies count from the surface before the step, with any arriving gas far away. An imaginary wavenumber is from DFT's curvature along a direction that the optimiser's model gave, so its size is a lower limit. Stiff vibrations are the harmonic ones above 1300 cm⁻¹, of the atoms around the reacting bonds alone. Where a molecule has no bound empty level, its LUMO is a state of its box. A d band's centre is taken from 10 eV below the Fermi level to 5 eV above. The dipole is the whole cell's, and is positive where its positive end is on top.", "in_order": [{"state": "the surface before the step", "is": "a minimum", "energy_eV": 0.0, "lengths_Å": {"H70–O66": 3.15, "H70–Ru55": 1.85, "H70–Ru56": 1.93, "H70–Ru60": 1.92, "O66–Ru50": 2.14, "O66–Ru54": 2.14, "O66–Ru55": 2.15}, "stiff_vibrations_per_cm": [1448, 1473, 1474, 3013, 3098, 3101], "bonded_neighbours_Å": {"Ru50": "O66 2.14, 9 Ru at 2.58 to 2.74", "Ru54": "O66 2.14, 9 Ru at 2.59 to 2.74", "Ru55": "H70 1.85, O66 2.15, 9 Ru at 2.61 to 2.75", "Ru56": "H70 1.93, 9 Ru at 2.58 to 2.73", "Ru60": "H70 1.92, 9 Ru at 2.58 to 2.73", "O66": "C65 1.43, Ru50 2.14, Ru54 2.14, Ru55 2.15", "H70": "Ru55 1.85, Ru60 1.92, Ru56 1.93"}, "bader_charges_e": {"Ru50": 0.12, "Ru54": 0.12, "Ru55": 0.21, "Ru56": 0.02, "Ru60": 0.02, "O66": -1.09, "H70": -0.29}, "work_function_eV": 4.54, "d_band_centres_from_the_fermi_level_eV": {"Ru50": -1.72, "Ru54": -1.72, "Ru55": -1.81, "Ru56": -1.73, "Ru60": -1.73}, "dipole_e_Å": 0.35}, {"state": "the path's start", "is": "a minimum", "energy_eV": 0.08, "lengths_Å": {"H70–O66": 3.16, "H70–Ru55": 3.31, "H70–Ru56": 4.25, "H70–Ru60": 5.7, "O66–Ru50": 2.16, "O66–Ru54": 2.15, "O66–Ru55": 3.54}, "other_bonds_since_the_reactants": "Ru49–O66, Ru50–H70, Ru51–H70 and Ru62–H70 formed"}, {"state": "the saddle", "is": "a saddle", "energy_eV": 1.56, "lengths_Å": {"H70–O66": 1.43, "H70–Ru55": 3.57, "H70–Ru56": 4.45, "H70–Ru60": 5.63, "O66–Ru50": 2.08, "O66–Ru54": 3.69, "O66–Ru55": 3.39}, "angles_deg": {"Ru55–H70–O66": 71, "Ru56–H70–O66": 98, "Ru60–H70–O66": 92, "Ru50–O66–H70": 70, "Ru54–O66–H70": 113, "Ru55–O66–H70": 85}, "imaginary_wavenumber_per_cm": 1209, "stiff_vibrations_per_cm": [1430, 1444, 1466, 2825, 3002, 3058], "bonded_neighbours_Å": {"Ru50": "O66 2.08, 9 Ru at 2.59 to 2.75", "Ru54": "9 Ru at 2.56 to 2.71", "Ru55": "9 Ru at 2.55 to 2.75", "Ru56": "9 Ru at 2.57 to 2.72", "Ru60": "9 Ru at 2.57 to 2.70", "O66": "C65 1.41, Ru50 2.08", "H70": "Ru62 1.92"}, "bader_charges_e": {"Ru50": 0.23, "Ru54": -0.05, "Ru55": -0.03, "Ru56": -0.07, "Ru60": -0.06, "O66": -1.03, "H70": 0.09}, "work_function_eV": 4.87, "dipole_e_Å": 0.17, "other_bonds_since_the_reactants": "Ru62–H70 formed"}, {"state": "the path's end", "is": "a minimum", "energy_eV": 0.74, "lengths_Å": {"H70–O66": 0.97, "H70–Ru55": 3.76, "H70–Ru56": 4.85, "H70–Ru60": 5.96, "O66–Ru50": 2.24, "O66–Ru54": 3.57, "O66–Ru55": 3.49}, "stiff_vibrations_per_cm": [1335, 1450, 1473, 1482, 2997, 3082, 3114, 3672], "bonded_neighbours_Å": {"Ru50": "O66 2.24, 9 Ru at 2.60 to 2.73", "Ru54": "9 Ru at 2.55 to 2.72", "Ru55": "9 Ru at 2.56 to 2.73", "Ru56": "9 Ru at 2.58 to 2.71", "Ru60": "9 Ru at 2.57 to 2.70", "O66": "H70 0.97, C65 1.44, Ru50 2.24", "H70": "O66 0.97"}, "bader_charges_e": {"Ru50": 0.12, "Ru54": -0.06, "Ru55": -0.05, "Ru56": -0.07, "Ru60": -0.07, "O66": -1.13, "H70": 0.59}, "work_function_eV": 4.35, "dipole_e_Å": 0.47}, {"state": "the surface after the step", "is": "a minimum", "bonded_neighbours_Å": {"Ru50": "9 Ru at 2.57 to 2.70", "Ru54": "9 Ru at 2.57 to 2.70", "Ru55": "9 Ru at 2.57 to 2.70", "Ru56": "9 Ru at 2.57 to 2.70", "Ru60": "9 Ru at 2.57 to 2.70"}, "bader_charges_e": {"Ru50": -0.06, "Ru54": -0.06, "Ru55": -0.06, "Ru56": -0.06, "Ru60": -0.06}, "work_function_eV": 5.15, "dipole_e_Å": 0.02}, {"state": "the leaving gas", "is": "a molecule of CH₄O", "lengths_Å": {"H70–O66": 0.96}, "stiff_vibrations_per_cm": [1376, 1474, 1495, 1508, 2990, 3036, 3114, 3831], "bonded_neighbours_Å": {"O66": "H70 0.96, C65 1.42", "H70": "O66 0.96"}, "bader_charges_e": {"O66": -1.11, "H70": 0.56}, "homo_lumo_gap_eV": {"r²SCAN+rVV10": 6.43}}]}, "structures": {"about": "Positions in Å of the reacting groups and the atoms that hold them, with the vacuum along +z. The slab is periodic in its plane, so two bonded atoms may be printed a cell apart. The minima and saddles are r²SCAN+rVV10's.", "the path's start": "Ru49 1.34 0.80 12.31; Ru50 0.03 3.10 12.35; Ru51 -1.36 5.48 12.33; Ru54 2.67 3.10 12.31; Ru55 1.36 5.50 12.30; Ru56 0.00 7.78 12.30; Ru60 -2.71 -1.55 12.30; Ru62 -2.73 3.11 12.33; C65 1.36 2.33 15.27; O66 1.38 2.32 13.84; H67 2.25 1.82 15.64; H68 1.35 3.37 15.61; H69 0.46 1.82 15.62; H70 -1.33 3.88 13.36", "the saddle": "Ru49 1.36 0.76 12.29; Ru50 0.01 3.11 12.33; Ru51 -1.38 5.47 12.32; Ru54 2.71 3.12 12.30; Ru55 1.37 5.47 12.30; Ru56 -0.01 7.78 12.31; Ru60 -2.71 -1.55 12.31; Ru62 -2.75 3.12 12.32; C65 -0.54 2.26 15.18; O66 -0.34 3.39 14.36; H67 0.40 1.71 15.29; H68 -0.91 2.58 16.15; H69 -1.29 1.57 14.74; H70 -1.49 3.79 13.61", "the path's end": "Ru49 1.36 0.76 12.30; Ru50 0.00 3.11 12.35; Ru51 -1.37 5.47 12.30; Ru54 2.72 3.12 12.30; Ru55 1.36 5.47 12.30; Ru56 0.00 7.78 12.31; Ru60 -2.70 -1.55 12.31; Ru62 -2.72 3.12 12.30; C65 0.05 2.04 15.40; O66 -0.03 3.22 14.58; H67 1.00 1.57 15.16; H68 0.03 2.33 16.45; H69 -0.77 1.35 15.17; H70 -0.87 3.68 14.75"}, "run_times": ["search for the lowest product with the learned potential PET-MAD and D3(BJ), 2 runs (70 atoms): 68 to 371 s each on 16 vCPUs (AMD EPYC).", "first guesses at the step's saddles with the learned potential PET-MAD and D3(BJ), 2 runs (70 atoms): 170 to 239 s each on 16 vCPUs (AMD EPYC).", "relaxations with a learned potential, and not DFT, 2 runs (64 to 70 atoms): 3 to 40 s each on one shared H100.", "checks of the proposed structures with the learned potential PET-MAD and D3(BJ), 3 runs (70 atoms): 10 to 68 s each on 8 vCPUs (AMD EPYC).", "r²SCAN+rVV10 relaxation in our DFT code, with the learned potential PET-MAD choosing the steps, 9 runs (64 to 70 atoms): 93 to 292 s each on 16 vCPUs (AMD EPYC, Intel Xeon, Intel Xeon 6975P-C).", "r²SCAN+rVV10 single point in our DFT code, with a search for lower electronic states, 12 runs (64 to 70 atoms): 446 to 1,171 s each on 16 vCPUs (AMD EPYC, AMD EPYC 9755).", "r²SCAN+rVV10 relaxation of a molecule in our DFT code, with the learned potential PET-MAD choosing the steps, 2 runs (6 atoms): 16 to 77 s each on 8 vCPUs (AMD EPYC, Intel Xeon).", "r²SCAN+rVV10 single point of a molecule in our DFT code, with a search for lower electronic states, 2 runs (6 atoms): 18 to 19 s each on 8 vCPUs (AMD EPYC).", "search for the step's paths with the learned potential PET-MAD and D3(BJ) (70 atoms): 2,360 s on 16 vCPUs (AMD EPYC).", "searches for saddles and their ends with a learned potential, and not DFT, 3 runs (70 atoms): 5 to 170 s each on one shared H100.", "turning groups about their bonds, with no energies: 1 s on 4 vCPUs (AMD EPYC).", "r²SCAN+rVV10 search for saddles and their ends in our DFT code, with the learned potential PET-MAD choosing the steps (70 atoms): 3,010 s on 16 vCPUs (AMD EPYC).", "rev-vdW-DF2 single point of a molecule in our DFT code, with a search for lower electronic states (6 atoms): 13 s on 8 vCPUs (AMD EPYC).", "RPBE single point of a molecule in our DFT code, with a search for lower electronic states (6 atoms): 7 s on 8 vCPUs (AMD EPYC).", "rev-vdW-DF2 single point in our DFT code, with a search for lower electronic states (70 atoms): 972 s on 16 vCPUs (Intel Xeon).", "RPBE single point in our DFT code, with a search for lower electronic states (70 atoms): 256 s on 16 vCPUs (AMD EPYC).", "rev-vdW-DF2 single points on 3 structures in our DFT code, with a search for lower electronic states (70 atoms): 1,205 s on 16 vCPUs (Intel Xeon).", "RPBE single points on 3 structures in our DFT code, with a search for lower electronic states (70 atoms): 685 s on 16 vCPUs (AMD EPYC).", "r²SCAN+rVV10 force constants by finite differences in our DFT code, 4 runs (64 to 70 atoms): 853 to 3,133 s each on 16 vCPUs (AMD EPYC).", "r²SCAN+rVV10 force constants by finite differences in our DFT code (6 atoms): 66 s on 8 vCPUs (AMD EPYC)."]}